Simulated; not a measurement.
{"formula": "Sc2VO5", "space_group": "C2", "property": "band gap", "method": {"name": "HSE06, without phonons or spin–orbit coupling", "program": "dft", "known_error": "In our tests on seven magnetic oxides of Ti or V, HSE06's gap was 0.9 to 2.2 eV wider than the measured one."}, "notes": ["HSE06 can hold up moments and open a false gap in a compound that is really a metal, as many with one d electron or a mixed valence are.", "Coordinates of k are in the reciprocal axes of the conventional cell.", "The remaining notes are on the crystal's structure and ground state.", "r²SCAN+U can choose the wrong magnetic order, or give one to a crystal that really has none.", "With a U, an order of the d orbitals can distort a crystal far more than it really does."], "values": {"band_gap_eV": 2.15, "gap_type": "indirect, but nearly direct", "valence_top_at": "zone-boundary point k = (0, 1, 0.5)", "conduction_bottom_at": "Γ", "least_direct_gap_eV": 2.17, "least_direct_gap_at": "zone-boundary point k = (0, 1, 0)", "sizes_of_the_largest_moments_within_atomic_spheres_μB": {"V": 1.49}}, "structure": {"cell": {"a": 10.968, "b": 14.589, "c": 11.028, "beta": 90.36}, "sites": [["Sc", "4c", 0.0213, 0, 0.3473], ["Sc", "4c", 0.0244, 0.4995, 0.8447], ["Sc", "4c", 0.0767, 0.334, 0.3758], ["Sc", "4c", 0.0771, 0.8344, 0.8736], ["Sc", "4c", 0.1241, 0.814, 0.5765], ["Sc", "4c", 0.1268, 0.3182, 0.0796], ["Sc", "4c", 0.1546, 0.6525, 0.0223], ["Sc", "4c", 0.1577, 0.1501, 0.527], ["Sc", "4c", 0.2412, 0.0047, 0.7832], ["Sc", "4c", 0.2482, 0.6344, 0.7485], ["V", "4c", 0.0524, 0.1598, 0.8457], ["V", "4c", 0.0547, 0.6568, 0.3444], ["V", "4c", 0.1508, 0.9909, 0.0599], ["V", "4c", 0.1556, 0.4897, 0.5517], ["V", "4c", 0.2487, 0.8252, 0.249], ["O", "2a", 0, 0.214, 0], ["O", "2a", 0, 0.402, 0], ["O", "2a", 0, 0.5755, 0], ["O", "2a", 0, 0.7486, 0], ["O", "2a", 0, 0.9338, 0], ["O", "2b", 0, 0.0769, 0.5], ["O", "2b", 0, 0.2488, 0.5], ["O", "2b", 0, 0.4369, 0.5], ["O", "2b", 0, 0.7138, 0.5], ["O", "2b", 0, 0.9015, 0.5], ["O", "4c", 0.0268, 0.25, 0.2265], ["O", "4c", 0.0323, 0.7448, 0.7247], ["O", "4c", 0.0768, 0.0752, 0.1802], ["O", "4c", 0.0779, 0.5705, 0.6734], ["O", "4c", 0.1117, 0.416, 0.2283], ["O", "4c", 0.114, 0.9129, 0.719], ["O", "4c", 0.1164, 0.6012, 0.1967], ["O", "4c", 0.1197, 0.099, 0.6993], ["O", "4c", 0.128, 0.8937, 0.2068], ["O", "4c", 0.1334, 0.3956, 0.7065], ["O", "4c", 0.1639, 0.581, 0.4315], ["O", "4c", 0.1692, 0.0859, 0.9264], ["O", "4c", 0.1964, 0.0465, 0.3886], ["O", "4c", 0.1957, 0.5475, 0.886], ["O", "4c", 0.2074, 0.7525, 0.3661], ["O", "4c", 0.2095, 0.2604, 0.8738], ["O", "4c", 0.223, 0.2335, 0.3849], ["O", "4c", 0.2236, 0.7338, 0.8825], ["O", "4c", 0.2259, 0.4007, 0.4735], ["O", "4c", 0.227, 0.911, 0.9407]], "relaxed_in": "r²SCAN+U (U = 1 eV on V)", "starting_structure": "a measured one from the Crystallography Open Database"}, "ground_state": {"method": "r²SCAN+U", "program": "dft", "energy_above_hull_meV_per_atom": 0, "band_gap_eV": 0.88, "magnetic_order": "antiferromagnetic"}, "notes_on_the_results": {"notes": ["The remaining notes are on the crystal's structure and ground state.", "The crystal's relaxation began in space group I-4 with 40 atoms in the primitive cell, and didn't keep that symmetry.", "Against the structure on which the magnetic orders were first compared, the lowest one's relaxation shifts atoms by up to 0.41 Å."]}, "run_times": {"this_property": ["HSE06 single point with band energies (80 atoms, 8 k-points, bands at 2 k-points, spin-polarised): 35 min on 32 vCPUs (AMD EPYC)."]}}